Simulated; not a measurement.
{"series": "Ni on Al's site in different crystals", "what_changes": "the host, in order of its band gap", "about": "These values are gathered from the members' own records, and the series may have further members that aren't given here. A pair of members is compared in the methods that have both. The methods disagree on it if two put it in opposite orders, each by more than any stated margin, and it's otherwise too close to tell if one is within that margin. Signs are counted likewise. A percentage is null where the mean size is within the margin. Agreement between methods doesn't show that they're right.", "quantities": [{"quantity": "the donor level, at which it stops being positive, in eV below the conduction-band bottom", "methods_and_checks": ["Each member is one guest atom in a supercell at one k-point, corrected for the cell's size, and usually by a larger cell in r²SCAN, which in narrow gaps has four. With VASP its structures were searched for in PBEsol and relaxed in r²SCAN, with rVV10 where that is named. The hybrids HSE06 and DD-RSH-CAM, in our DFT code, start mainly from those and from each other's, and r²SCAN's levels are set against HSE06's band edges, so the three aren't independent. Spin–orbit coupling is left out. Where an element has several sites, members may be on different ones. A value that isn't settled is left out, and the members' own records have further doubts. On 104 measured levels r²SCAN was 14% of the gap off on average, which passed our mark. It missed on 3d metals on a site and in Ge. On 105 measured levels HSE06 was 13% of the gap off on average, which passed our mark. It missed on 3d metals on a site, on interstitials and in Ge. On 98 measured levels DD-RSH-CAM was 16% of the gap off on average, which passed our mark. It missed on 3d metals on a site, on interstitials, in Ge, on single acceptors, on interstitial hydrogen and on 3d metals. The tests of the method as it's run here weren't blind: the calculation, and our rules for which values count, were refined after results on those cases had been seen, though nothing was fitted to them. In earlier blind tests against measurement, all three passed our mark on hydrogen and missed it on single donors, and r²SCAN passed it on 3d metals and missed it on single acceptors. A level in the gap is never negative, so the tally of signs says nothing here."], "members": [{"member": "In3AlAs4 (P-43m)", "note": "None was found in each method."}, {"member": "GaAlSb2 (P-4m2)", "note": "None was found in r²SCAN+rVV10 and HSE06. None is counted, though there may be one, in DD-RSH-CAM."}, {"member": "Al2SbAs (P-4m2)", "note": "None was found in HSE06 and DD-RSH-CAM.", "r²SCAN+rVV10": 1.18}, {"member": "Ga7AlAs8 (F-43m)", "note": "None was found in r²SCAN and HSE06. None is counted, though there may be one, in DD-RSH-CAM."}, {"member": "Al4Sb3As (P-43m)", "note": "None is counted, though there may be one, in each method. At a charge of +1 the larger supercell gave no usable energy for its lowest state."}, {"member": "Ga3AlAs4 (P-43m)", "note": "None was found in each method."}, {"member": "Al8SbAs7 (F-43m)", "note": "None was found in HSE06 and DD-RSH-CAM.", "r²SCAN": 1.52}, {"member": "AlSb (F-43m)", "note": "None was found in HSE06 and DD-RSH-CAM. None is counted, though there may be one, in r²SCAN+rVV10."}, {"member": "GaAlAs2 (P-4m2)", "note": "None was found in each method."}, {"member": "AlAs (F-43m)", "note": "None was found in r²SCAN and HSE06. It isn't settled in DD-RSH-CAM."}, {"member": "InAl3As4 (P-43m)", "note": "None was found in HSE06 and DD-RSH-CAM. It has no larger supercell.", "r²SCAN": 2.14}, {"member": "Ga3AlP4 (P-43m)", "note": "None was found in each method."}, {"member": "InAlP2 (P-4m2)", "note": "None was found in HSE06 and DD-RSH-CAM.", "r²SCAN": 2.06}, {"member": "AlP (F-43m)", "note": "None was found in HSE06. None is counted, though there may be one, in r²SCAN. It isn't settled in DD-RSH-CAM."}, {"member": "GaAl3P4 (P-43m)", "note": "None was found in HSE06 and DD-RSH-CAM. It has no larger supercell.", "r²SCAN": 2.25}, {"member": "InAl3P4 (P-43m)", "note": "None was found in HSE06.", "r²SCAN": 2.15, "DD-RSH-CAM": 2.5}, {"member": "YAl3N4 (Cm)", "note": "It is (+3/0) in r²SCAN and HSE06. It is (+4/−1) in DD-RSH-CAM. It was also given starting structures that our other runs suggested, which other members may have lacked.", "r²SCAN": 2.97, "HSE06": 3.08, "DD-RSH-CAM": 3.18}, {"member": "InAl7N8 (Cm)", "note": "It has no larger supercell.", "r²SCAN": 3.85, "HSE06": 4.41, "DD-RSH-CAM": 4.8}, {"member": "Al7BN8 (Cm)", "note": "It is (+2/0) in each method.", "r²SCAN": 4.14, "HSE06": 4.01, "DD-RSH-CAM": 4.16}, {"member": "GaAl7N8 (Cm)", "r²SCAN": 4.55, "HSE06": 5.11, "DD-RSH-CAM": 5.64}, {"member": "ScAl7N8 (Cm)", "r²SCAN": 4.54, "HSE06": 5.03, "DD-RSH-CAM": 5.27}, {"member": "AlN (P6_3mc)", "r²SCAN": 4.84, "HSE06": 5.38, "DD-RSH-CAM": 5.92}, {"member": "Y3Al5O12 (Ia-3d)", "r²SCAN": 4.18, "HSE06": 4.81, "DD-RSH-CAM": 7.37}, {"member": "MgAl2O4 (Fd-3m)", "r²SCAN": 4.86, "HSE06": 5.4, "DD-RSH-CAM": 7.8}, {"member": "AlF3 (R-3c)", "r²SCAN": 8.48, "HSE06": 9.33, "DD-RSH-CAM": 14.24}], "agreement": {"margin": 0.05, "all methods": {"on_each_member's_sign": {"agree": 10, "disagree": 0}, "on_each_pair's_order": {"agree": 38, "disagree": 4, "too_close_to_tell": 3}}, "DD-RSH-CAM against r²SCAN": {"on_each_member's_sign": {"agree": 10, "disagree": 0}, "on_each_pair's_order": {"agree": 38, "disagree": 4, "too_close_to_tell": 3}, "mean_difference": 1.63, "mean_absolute_difference_as_percent_of_the_mean_size": 36.6, "mean_absolute_difference_in_changes_between_members_as_percent_of_their_mean_size": 113.0}, "HSE06 against r²SCAN": {"on_each_member's_sign": {"agree": 9, "disagree": 0}, "on_each_pair's_order": {"agree": 32, "disagree": 1, "too_close_to_tell": 3}, "mean_difference": 0.461, "mean_absolute_difference_as_percent_of_the_mean_size": 10.4, "mean_absolute_difference_in_changes_between_members_as_percent_of_their_mean_size": 21.0}}}, {"quantity": "the acceptor level, at which it turns negative, in eV above the valence-band top", "methods_and_checks": ["Each member is one guest atom in a supercell at one k-point, corrected for the cell's size, and usually by a larger cell in r²SCAN, which in narrow gaps has four. With VASP its structures were searched for in PBEsol and relaxed in r²SCAN, with rVV10 where that is named. The hybrids HSE06 and DD-RSH-CAM, in our DFT code, start mainly from those and from each other's, and r²SCAN's levels are set against HSE06's band edges, so the three aren't independent. Spin–orbit coupling is left out. Where an element has several sites, members may be on different ones. A value that isn't settled is left out, and the members' own records have further doubts. On 104 measured levels r²SCAN was 14% of the gap off on average, which passed our mark. It missed on 3d metals on a site and in Ge. On 105 measured levels HSE06 was 13% of the gap off on average, which passed our mark. It missed on 3d metals on a site, on interstitials and in Ge. On 98 measured levels DD-RSH-CAM was 16% of the gap off on average, which passed our mark. It missed on 3d metals on a site, on interstitials, in Ge, on single acceptors, on interstitial hydrogen and on 3d metals. The tests of the method as it's run here weren't blind: the calculation, and our rules for which values count, were refined after results on those cases had been seen, though nothing was fitted to them. In earlier blind tests against measurement, all three passed our mark on hydrogen and missed it on single donors, and r²SCAN passed it on 3d metals and missed it on single acceptors. A level in the gap is never negative, so the tally of signs says nothing here."], "members": [{"member": "In3AlAs4 (P-43m)", "r²SCAN+rVV10": 0.56, "HSE06": 0.15, "DD-RSH-CAM": 0.01}, {"member": "GaAlSb2 (P-4m2)", "note": "A spread carrier makes it less sure in HSE06. It isn't settled in DD-RSH-CAM.", "r²SCAN+rVV10": 0.44, "HSE06": 0.19}, {"member": "Al2SbAs (P-4m2)", "note": "A spread carrier makes it less sure in DD-RSH-CAM.", "r²SCAN+rVV10": 0.56, "HSE06": 0.35, "DD-RSH-CAM": 0.33}, {"member": "Ga7AlAs8 (F-43m)", "note": "It isn't settled in DD-RSH-CAM.", "r²SCAN": 0.5, "HSE06": 0.25}, {"member": "Al4Sb3As (P-43m)", "note": "At a charge of +1 the larger supercell gave no usable energy for its lowest state.", "r²SCAN+rVV10": 0.49, "HSE06": 0.22, "DD-RSH-CAM": 0.19}, {"member": "Ga3AlAs4 (P-43m)", "note": "A spread carrier makes it less sure in DD-RSH-CAM.", "r²SCAN": 0.59, "HSE06": 0.24, "DD-RSH-CAM": 0.05}, {"member": "Al8SbAs7 (F-43m)", "note": "A spread carrier makes it less sure in DD-RSH-CAM.", "r²SCAN": 0.76, "HSE06": 0.49, "DD-RSH-CAM": 0.47}, {"member": "AlSb (F-43m)", "note": "A spread carrier makes it less sure in HSE06 and DD-RSH-CAM.", "r²SCAN+rVV10": 0.59, "HSE06": 0.38, "DD-RSH-CAM": 0.41}, {"member": "GaAlAs2 (P-4m2)", "note": "A spread carrier makes it less sure in DD-RSH-CAM.", "r²SCAN": 0.69, "HSE06": 0.37, "DD-RSH-CAM": 0.33}, {"member": "AlAs (F-43m)", "note": "It isn't settled in DD-RSH-CAM.", "r²SCAN": 0.87, "HSE06": 0.53}, {"member": "InAl3As4 (P-43m)", "note": "It has no larger supercell.", "r²SCAN": 0.64, "HSE06": 0.24, "DD-RSH-CAM": 0.12}, {"member": "Ga3AlP4 (P-43m)", "r²SCAN": 0.9, "HSE06": 0.55, "DD-RSH-CAM": 0.25}, {"member": "InAlP2 (P-4m2)", "r²SCAN": 0.7, "HSE06": 0.27, "DD-RSH-CAM": 0.12}, {"member": "AlP (F-43m)", "note": "It isn't settled in DD-RSH-CAM.", "r²SCAN": 1.15, "HSE06": 0.78}, {"member": "GaAl3P4 (P-43m)", "note": "It has no larger supercell.", "r²SCAN": 1.0, "HSE06": 0.6, "DD-RSH-CAM": 0.29}, {"member": "InAl3P4 (P-43m)", "r²SCAN": 1.0, "HSE06": 0.59, "DD-RSH-CAM": 0.38}, {"member": "YAl3N4 (Cm)", "note": "It is (+4/−1) in DD-RSH-CAM. It was also given starting structures that our other runs suggested, which other members may have lacked.", "r²SCAN": 1.52, "HSE06": 1.06, "DD-RSH-CAM": 1.08}, {"member": "InAl7N8 (Cm)", "note": "It has no larger supercell.", "r²SCAN": 2.33, "HSE06": 1.85, "DD-RSH-CAM": 1.9}, {"member": "Al7BN8 (Cm)", "r²SCAN": 2.3, "HSE06": 1.84, "DD-RSH-CAM": 1.89}, {"member": "GaAl7N8 (Cm)", "r²SCAN": 2.54, "HSE06": 2.09, "DD-RSH-CAM": 2.2}, {"member": "ScAl7N8 (Cm)", "r²SCAN": 2.48, "HSE06": 2.04, "DD-RSH-CAM": 2.1}, {"member": "AlN (P6_3mc)", "r²SCAN": 2.65, "HSE06": 2.21, "DD-RSH-CAM": 2.35}, {"member": "Y3Al5O12 (Ia-3d)", "r²SCAN": 2.59, "HSE06": 2.1, "DD-RSH-CAM": 2.95}, {"member": "MgAl2O4 (Fd-3m)", "r²SCAN": 3.09, "HSE06": 2.59, "DD-RSH-CAM": 3.35}, {"member": "AlF3 (R-3c)", "r²SCAN": 3.86, "HSE06": 3.6, "DD-RSH-CAM": 7.02}], "agreement": {"margin": 0.05, "all methods": {"on_each_member's_sign": {"agree": 23, "disagree": 0, "too_close_to_tell": 2}, "on_each_pair's_order": {"agree": 227, "disagree": 9, "too_close_to_tell": 32}}, "DD-RSH-CAM against HSE06": {"on_each_member's_sign": {"agree": 19, "disagree": 0, "too_close_to_tell": 2}, "on_each_pair's_order": {"agree": 181, "disagree": 8, "too_close_to_tell": 21}, "mean_difference": 0.189, "mean_absolute_difference_as_percent_of_the_mean_size": 29.5, "mean_absolute_difference_in_changes_between_members_as_percent_of_their_mean_size": 53.2}, "r²SCAN against HSE06": {"on_each_member's_sign": {"agree": 20, "disagree": 0}, "on_each_pair's_order": {"agree": 174, "disagree": 0, "too_close_to_tell": 16}, "mean_difference": 0.393, "mean_absolute_difference_as_percent_of_the_mean_size": 32.4, "mean_absolute_difference_in_changes_between_members_as_percent_of_their_mean_size": 8.2}, "r²SCAN+rVV10 against HSE06": {"on_each_member's_sign": {"agree": 5, "disagree": 0}, "on_each_pair's_order": {"agree": 4, "disagree": 1, "too_close_to_tell": 5}, "mean_difference": 0.27, "mean_absolute_difference_as_percent_of_the_mean_size": 104.7, "mean_absolute_difference_in_changes_between_members_as_percent_of_their_mean_size": 74.2}}}, {"quantity": "formation energy from the elements at 0 K, with the Fermi level in mid-gap, in eV", "methods_and_checks": ["The guest comes from its element at 0 K, and any atom that it replaces returns to its own, so no compound limits their chemical potentials. The Fermi level is in the middle of HSE06's gap, and each method has its own lowest charge there. The elements have r²SCAN's structures and magnetic orders in each method, but for weak moments and moves worth under 0.05 eV, and any change that r²SCAN found in a larger supercell is added in each. Unless it's noted otherwise, the r²SCAN and rev-vdW-DF2 values are VASP's, shifted by our DFT code's difference from it on single points in r²SCAN. The HSE06 value comes from the same code and supercells as its levels, with no dispersion forces. The rev-vdW-DF2 value comes from single points in VASP on r²SCAN's structures and spins, at each charge within 0.5 eV of the lowest in r²SCAN. HSE06's and rev-vdW-DF2's formation energies haven't been checked against measurements."], "members": [{"member": "In3AlAs4 (P-43m)", "note": "The charge in mid-gap is 0 in r²SCAN+rVV10, −1 in HSE06, 0 in rev-vdW-DF2. HSE06's value rests on elemental Ni, and a hybrid is poorly suited to a magnetic metal.", "r²SCAN+rVV10": 2.22, "HSE06": 1.7, "rev-vdW-DF2": 2.05}, {"member": "GaAlSb2 (P-4m2)", "note": "HSE06's value rests on elemental Ni, and a hybrid is poorly suited to a magnetic metal.", "r²SCAN+rVV10": 1.55, "HSE06": 1.12, "rev-vdW-DF2": 1.38}, {"member": "Al2SbAs (P-4m2)", "note": "The charge in mid-gap is −1 in r²SCAN+rVV10, −1 in HSE06, 0 in rev-vdW-DF2. HSE06's value rests on elemental Ni, and a hybrid is poorly suited to a magnetic metal.", "r²SCAN+rVV10": 1.78, "HSE06": 1.22, "rev-vdW-DF2": 1.72}, {"member": "Ga7AlAs8 (F-43m)", "note": "HSE06's value rests on elemental Ni, and a hybrid is poorly suited to a magnetic metal.", "r²SCAN": 1.84, "HSE06": 1.46, "rev-vdW-DF2": 1.76}, {"member": "Al4Sb3As (P-43m)", "note": "HSE06's value rests on elemental Ni, and a hybrid is poorly suited to a magnetic metal. At a charge of +1 the larger supercell gave no usable energy for its lowest state.", "r²SCAN+rVV10": 1.67, "HSE06": 1.1, "rev-vdW-DF2": 1.69}, {"member": "Ga3AlAs4 (P-43m)", "note": "HSE06's value rests on elemental Ni, and a hybrid is poorly suited to a magnetic metal.", "r²SCAN": 1.83, "HSE06": 1.37, "rev-vdW-DF2": 1.87}, {"member": "Al8SbAs7 (F-43m)", "note": "The charge in mid-gap is −1 in r²SCAN, −1 in HSE06, 0 in rev-vdW-DF2. HSE06's value rests on elemental Ni, and a hybrid is poorly suited to a magnetic metal.", "r²SCAN": 2.0, "HSE06": 1.5, "rev-vdW-DF2": 1.87}, {"member": "AlSb (F-43m)", "note": "HSE06's value rests on elemental Ni, and a hybrid is poorly suited to a magnetic metal.", "r²SCAN+rVV10": 1.58, "HSE06": 1.04, "rev-vdW-DF2": 1.53}, {"member": "GaAlAs2 (P-4m2)", "note": "HSE06's value rests on elemental Ni, and a hybrid is poorly suited to a magnetic metal.", "r²SCAN": 1.94, "HSE06": 1.48, "rev-vdW-DF2": 1.94}, {"member": "AlAs (F-43m)", "note": "HSE06's value rests on elemental Ni, and a hybrid is poorly suited to a magnetic metal.", "r²SCAN": 2.17, "HSE06": 1.62, "rev-vdW-DF2": 2.25}, {"member": "InAl3As4 (P-43m)", "note": "HSE06's value rests on elemental Ni, and a hybrid is poorly suited to a magnetic metal. It has no larger supercell.", "r²SCAN": 1.98, "HSE06": 1.42, "rev-vdW-DF2": 2.05}, {"member": "Ga3AlP4 (P-43m)", "note": "HSE06's value rests on elemental Ni, and a hybrid is poorly suited to a magnetic metal.", "r²SCAN": 1.96, "HSE06": 1.55, "rev-vdW-DF2": 2.0}, {"member": "InAlP2 (P-4m2)", "note": "HSE06's value rests on elemental Ni, and a hybrid is poorly suited to a magnetic metal.", "r²SCAN": 1.96, "HSE06": 1.48, "rev-vdW-DF2": 2.05}, {"member": "AlP (F-43m)", "note": "The charge in mid-gap is 0 in r²SCAN, −1 in HSE06, 0 in rev-vdW-DF2. HSE06's value rests on elemental Ni, and a hybrid is poorly suited to a magnetic metal.", "r²SCAN": 2.46, "HSE06": 1.96, "rev-vdW-DF2": 2.51}, {"member": "GaAl3P4 (P-43m)", "note": "HSE06's value rests on elemental Ni, and a hybrid is poorly suited to a magnetic metal. It has no larger supercell.", "r²SCAN": 2.33, "HSE06": 1.84, "rev-vdW-DF2": 2.43}, {"member": "InAl3P4 (P-43m)", "note": "HSE06's value rests on elemental Ni, and a hybrid is poorly suited to a magnetic metal.", "r²SCAN": 2.25, "HSE06": 1.73, "rev-vdW-DF2": 2.34}, {"member": "YAl3N4 (Cm)", "note": "HSE06's value rests on elemental Ni, and a hybrid is poorly suited to a magnetic metal. It was also given starting structures that our other runs suggested, which other members may have lacked.", "r²SCAN": 4.22, "HSE06": 3.4, "rev-vdW-DF2": 4.79}, {"member": "InAl7N8 (Cm)", "note": "The charge in mid-gap is 0 in r²SCAN, −1 in HSE06, 0 in rev-vdW-DF2. HSE06's value rests on elemental Ni, and a hybrid is poorly suited to a magnetic metal. It has no larger supercell.", "r²SCAN": 4.88, "HSE06": 4.07, "rev-vdW-DF2": 5.18}, {"member": "Al7BN8 (Cm)", "note": "HSE06's value rests on elemental Ni, and a hybrid is poorly suited to a magnetic metal.", "r²SCAN": 4.48, "HSE06": 3.7, "rev-vdW-DF2": 4.92}, {"member": "GaAl7N8 (Cm)", "note": "The charge in mid-gap is −1 in r²SCAN, −1 in HSE06, 0 in rev-vdW-DF2. HSE06's value rests on elemental Ni, and a hybrid is poorly suited to a magnetic metal.", "r²SCAN": 4.91, "HSE06": 4.05, "rev-vdW-DF2": 5.28}, {"member": "ScAl7N8 (Cm)", "note": "HSE06's value rests on elemental Ni, and a hybrid is poorly suited to a magnetic metal.", "r²SCAN": 4.65, "HSE06": 3.85, "rev-vdW-DF2": 5.08}, {"member": "AlN (P6_3mc)", "note": "The charge in mid-gap is −1 in r²SCAN, −1 in HSE06, 0 in rev-vdW-DF2. HSE06's value rests on elemental Ni, and a hybrid is poorly suited to a magnetic metal.", "r²SCAN": 4.84, "HSE06": 3.99, "rev-vdW-DF2": 5.28}, {"member": "Y3Al5O12 (Ia-3d)", "note": "HSE06's value rests on elemental Ni, and a hybrid is poorly suited to a magnetic metal.", "r²SCAN": 5.76, "HSE06": 4.82, "rev-vdW-DF2": 6.45}], "agreement": {"margin": 0.1, "all methods": {"on_each_member's_sign": {"agree": 23, "disagree": 0}, "on_each_pair's_order": {"agree": 214, "disagree": 0, "too_close_to_tell": 39}}, "rev-vdW-DF2 against HSE06": {"on_each_member's_sign": {"agree": 23, "disagree": 0}, "on_each_pair's_order": {"agree": 214, "disagree": 0, "too_close_to_tell": 39}, "mean_difference": 0.737, "mean_absolute_difference_as_percent_of_the_mean_size": 32.9, "mean_absolute_difference_in_changes_between_members_as_percent_of_their_mean_size": 33.8}, "r²SCAN against HSE06": {"on_each_member's_sign": {"agree": 18, "disagree": 0}, "on_each_pair's_order": {"agree": 130, "disagree": 0, "too_close_to_tell": 23}, "mean_difference": 0.621, "mean_absolute_difference_as_percent_of_the_mean_size": 24.7, "mean_absolute_difference_in_changes_between_members_as_percent_of_their_mean_size": 15.5}, "r²SCAN+rVV10 against HSE06": {"on_each_member's_sign": {"agree": 5, "disagree": 0}, "on_each_pair's_order": {"agree": 6, "disagree": 0, "too_close_to_tell": 4}, "mean_difference": 0.524, "mean_absolute_difference_as_percent_of_the_mean_size": 42.4, "mean_absolute_difference_in_changes_between_members_as_percent_of_their_mean_size": 22.2}}}]}